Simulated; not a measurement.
{"material": "amorphous Si₅₆B₂₅P₁₀Li₉ oxide", "nominal_atomic_percent": {"B": 8.96, "Li": 3.23, "O": 64.16, "P": 3.58, "Si": 20.07}, "how_its_cells_were_made": "The learned potential PET-MAD-S 1.6 cooled 6 melts of about 101 atoms (starting temperature 4100 to 4400 K) at 110 to 120 K/ps, with its pressure corrected to DFT's, to 45% of their starting temperature, and then to 300 K in a few ps. VASP, in r²SCAN+rVV10 without spin, then relaxed each glass's atoms and volume at 0 K. Springs kept the hot anions from pairing. So fast a quench leaves more disorder than a real glass has, and the composition may really crystallise or unmix.", "cell": "Number 5 of 6. One cell's values scatter about the glass's.", "atoms_in_the_cell": {"B": 9, "Li": 4, "O": 65, "P": 3, "Si": 21}, "structure": {"method": "A learned potential's quench, last relaxed in r²SCAN+rVV10 by our DFT code.", "cubic_cell_side_angstrom": 11.091, "positions_angstrom": {"B": [[2.51, 1.71, 4.06], [3.33, 10.27, 10.38], [1.44, 9.59, 8.62], [10.53, 10.82, 9.48], [1.04, 6.81, 5.07], [2.59, 3.32, 5.96], [2.36, 7.42, 7.97], [3.19, 2.28, 7.94], [3.38, 7.15, 5.74]], "Li": [[9.33, 1.15, 1.7], [4.4, 5.09, 7.35], [10.88, 2.81, 2.96], [3.5, 1.86, 1.35]], "O": [[9.04, 5.59, 1.07], [8.46, 2.11, 6.04], [2.85, 2.67, 3.08], [3.12, 9.75, 0.53], [1.11, 3.41, 6.31], [10.36, 2.49, 7.89], [4.79, 8.1, 1.77], [4.62, 7.3, 5.25], [7.1, 8.01, 5.95], [11.09, 7.32, 4.39], [3.22, 6.82, 7.08], [2.94, 4.43, 5.09], [6.53, 7.3, 3.51], [0.93, 4.52, 8.72], [5.52, 2.34, 1.73], [6.43, 10.68, 2.29], [6.02, 5.57, 7.78], [0.42, 9.98, 2.24], [6.47, 6.12, 1.14], [0.76, 5.8, 5.98], [1.97, 0.58, 3.57], [7.92, 9.13, 8.15], [7.64, 1.06, 0.76], [10.97, 6.26, 10.44], [9.22, 0.03, 9.25], [2.41, 10.11, 9.39], [6.61, 0.33, 8.49], [7.37, 8.61, 1.39], [7.19, 10.03, 10.54], [0.45, 5.75, 1.84], [9.57, 1.64, 3.77], [0.23, 2.64, 10.24], [5.61, 9.61, 4.58], [1.93, 1.99, 8.41], [4.26, 1.5, 8.18], [2.78, 9.29, 3.07], [9.64, 8.61, 6.22], [4.53, 10.89, 10.15], [9.89, 4.28, 6.02], [10.2, 7.96, 1.2], [8.15, 3.99, 7.95], [3.04, 5.21, 2.52], [1.78, 8.61, 7.69], [0.61, 9.77, 4.82], [7.68, 5.67, 9.9], [2.3, 7.28, 4.93], [5.73, 2.11, 10.25], [0.13, 10.02, 8.61], [0.09, 0.2, 10.6], [2.15, 1.42, 0.27], [8.53, 6.6, 7.63], [11.01, 1.82, 1.43], [5.04, 3.9, 3.73], [7.38, 3.69, 0.52], [9.1, 10.39, 1.39], [2.14, 6.79, 9.15], [0.33, 4.19, 4.03], [3.37, 3.4, 7.16], [2.35, 7.4, 1.26], [7.59, 0.3, 4.61], [2.16, 5.08, 11.08], [5.23, 1.14, 4.0], [9.44, 9.07, 3.59], [7.31, 2.67, 3.84], [2.7, 2.0, 5.35]], "P": [[8.31, 1.68, 4.55], [0.67, 1.52, 0.16], [0.26, 4.4, 5.49]], "Si": [[1.46, 10.16, 3.47], [5.76, 2.53, 3.33], [10.4, 6.4, 0.87], [9.19, 3.22, 7.05], [6.63, 2.27, 0.49], [8.31, 8.07, 7.0], [6.18, 10.9, 3.84], [10.05, 9.29, 2.09], [5.98, 8.04, 4.82], [2.02, 5.84, 1.44], [5.29, 0.9, 9.25], [7.61, 5.29, 0.35], [10.43, 8.74, 4.83], [7.48, 10.28, 1.04], [3.44, 4.12, 3.61], [7.48, 5.49, 8.28], [0.63, 2.93, 8.68], [7.76, 10.42, 9.1], [1.25, 5.64, 9.84], [6.31, 7.55, 1.91], [3.29, 8.64, 1.67]]}}, "density": {"method": "The volume that VASP's r²SCAN+rVV10 gave after the learned potential's quench.", "known_error": "It was 4% from the measured density (root mean square) in 45 oxide glasses and dense films.", "g_per_cm3": 2.25}, "thermal_conductivity": {"method": "Calculated by the harmonic theory of Allen and Feldman, in r²SCAN+rVV10 without spin, by our plane-wave PAW DFT code. That relaxed the cell's atoms again at its volume, to 0.003 eV/Å, and found its force constants by perturbation theory, at 500 eV and Γ. They were interpolated to 4×4×4 wavevectors, with the long-ranged forces of the Born charges. A mode's diffusivity sums its couplings to the others by the heat flux, and we gave that sum's delta function a Gaussian's standard deviation of 1.6 meV, which is four spacings of the lower half of the modes. The modes have Bose–Einstein statistics, and the structure is frozen at every temperature. Anharmonicity, the long free paths of sound waves, any electrons' heat and a film's interfaces are left out.", "known_error": "It usually reads low, and it failed its check on films. For about 55 bulk oxide glasses at room temperature, it gave a median 0.8 of the measured value, and 0.65 to 1.1 for eight in ten. About a quarter of those were measured as diffusivities, which we multiplied by our own heat capacities. For 19 oxide and nitride films the median was 0.8 too, but that range was 0.5 to 1.6, and it predicted the changes between one laboratory's films no better than assuming none. In–Zn and In–Ga–Zn oxides read 0.45 to 0.75, and no oxide of Hf or Zr could be checked. Other temperatures are nearly unchecked, and the cold values can be much lower still, as Si₃N₄'s was at 100 K.", "at_300_k_w_per_m_k": 0.887, "along_x_y_and_z_at_300_k_w_per_m_k": [0.902, 0.879, 0.88], "by_temperature_w_per_m_k": {"100 K": 0.462, "150 K": 0.62, "200 K": 0.734, "250 K": 0.82, "300 K": 0.887, "400 K": 0.981, "500 K": 1.04, "600 K": 1.08}}, "dielectric_response": {"method": "Perturbation theory in r²SCAN+rVV10 by our DFT code, on a shifted 2×2×2 mesh, with the ions' part from the harmonic modes at Γ. One soft mode can dominate that part in a cell.", "known_error": "These weren't themselves checked against measurements. In 356 oxide cells both constants were a median 2% above those of a method in VASP, whose static constant erred by about 25% against measured oxides. That one was 1.6 to 1.8 times too high for five of nine films with much La or Zr, and only 0.4 to 0.6 of the four highest measured constants, those of Nb₂O₅, SrTa₂O₆, LaLuO₃ and a bismuth borate.", "electronic_dielectric_constant": 2.23, "static_dielectric_constant": 4.32, "mean_born_charges_e": {"B": 2.32, "Li": 1.07, "O": -1.61, "P": 3.4, "Si": 3.29}}, "run_times": ["r²SCAN+rVV10 relaxation, perturbation theory with a field and Allen–Feldman sums in our DFT code (102 atoms): 415 s on 16 vCPUs (AMD EPYC)."]}